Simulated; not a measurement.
{"formula": "YVO2(SeO3)2", "space_group": "Aem2", "property": "surface energy and band edges", "of": {"face": "(1 0 2)", "terminations": ["O, with 2 Y at 0.59 Å, O (out of OSe) at 0.67 Å and 2 O at 0.90 Å beneath it as cut", "Se (out of OSe), with 2 O at 1.05 Å beneath it as cut"]}, "method": {"name": "r²SCAN on a slab", "program": "dft"}, "notes": ["The cut isn't flat, but goes round some atoms.", "The cut breaks 4.9 Y–O (2.35 Å), 2.4 V–O (2.43 Å) and 1.2 Se–O (1.71 Å) bonds per nm², for the two new faces together.", "The slab's two sides differ, so its energy and stress are their means, and any pair of numbers is in the order of the terminations.", "The slab is bare and stoichiometric. A learned potential (PET-OMat) chose its cut and starting positions, from which r²SCAN relaxed it, with its middle held.", "The remaining notes are on the crystal's structure and ground state.", "The gap in r²SCAN is typically 20 to 30% too narrow, by our tests."], "caution": "Some of these results are doubtful; see the notes after them.", "values": {"mean_surface_energy_J_per_m2": null, "ionisation_energy_eV": null, "electron_affinity_eV": null}, "structure": {"cell": {"a": 10.58, "b": 7.255, "c": 8.055}, "sites": [["Y", "4a", 0, 0, 0], ["V", "4b", 0.5, 0, 0.0095], ["Se", "4c", 0.2021, 0.25, 0.311], ["Se", "4c", 0.2738, 0.25, 0.8523], ["O", "4b", 0.5, 0, 0.2079], ["O", "4c", 0.1229, 0.25, 0.9269], ["O", "4c", 0.1375, 0.25, 0.5093], ["O", "4c", 0.4664, 0.25, 0.4711], ["O", "8d", 0.1122, 0.0697, 0.2433], ["O", "8d", 0.3242, 0.0626, 0.9665]], "relaxed_in": "r²SCAN", "starting_structure": "a measured one from the Crystallography Open Database", "slab": {"atoms": 120, "thickness_A": 18.8, "surface_cell": {"a": 7.25, "b": 11.89, "gamma": 107.8}}}, "ground_state": {"method": "r²SCAN", "program": "dft", "energy_above_hull_meV_per_atom": 14, "magnetic_order": "none"}, "notes_on_the_results": {"notes": ["More than 3.5 Å below the face, neighbouring atoms move 0.5 Å against each other as the slab relaxes, so it may no longer be a piece of this crystal. So its figures are unreliable, and none is given as a value."], "on_the_method": {"known_error": "None applies, since it gives no value."}}, "run_times": {"this_property": ["The learned potential PET-OMat, first guess at the structure, which DFT may not use (24 atoms): 14 s on 4 vCPUs (AMD EPYC).", "The learned potential PET-OMat, screening and relaxations of candidate slabs, 6 runs (at most 128 atoms): from 2.2 min (1 face) to 11 min (12 faces) on 16 vCPUs (AMD EPYC), summing to 28 min.", "r²SCAN single point, 31 runs: from 17 s (96 atoms, 2 k-points, cell with vacuum) to 8.8 min (120 atoms, 40 k-points, cell with vacuum) on 16 vCPUs (AMD EPYC), summing to 85 min.", "r²SCAN single point, 7 runs (24 atoms): from 16 s (40 k-points) to 42 s (54 k-points) on 4 vCPUs, summing to 3.8 min.", "r²SCAN relaxation in a fixed cell, 7 runs (cell with vacuum): from 94 s (144 atoms, 4 k-points, 9 steps) to 5.2 min (120 atoms, 25 k-points, 6 steps) on 16 vCPUs (AMD EPYC), summing to 22 min.", "r²SCAN single point with band energies, 3 runs (cell with vacuum): from 3.3 min (144 atoms, 6 k-points, bands at 14 k-points) to 7.5 min (120 atoms, 64 k-points, bands at 15 k-points) on 16 vCPUs (AMD EPYC), summing to 14 min.", "r²SCAN single point with band energies, 2 runs (24 atoms, bands at 1 k-point): 21 s (32 k-points) and 30 s (75 k-points) on 4 vCPUs (AMD EPYC).", "HSE06 single point with band energies (24 atoms, 75 k-points, bands at 1 k-point): 75 s on 16 vCPUs (AMD EPYC).", "HSE06 single point, 2 runs (96 atoms, 2 k-points, cell with vacuum): 1.7 to 1.9 min each on 16 vCPUs (AMD EPYC).", "Together these used 41 vCPU-hours.", "These runs were for 10 cuts of its faces together."]}}